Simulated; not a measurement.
{"series": "The I2 stacking fault on (0 0 0 1), with the vector 1/3[1 0 -1 0], in hcp conductors", "what_changes": "the conductor", "about": "These values are gathered from the members' own records, and the series may have further members that aren't given here. A pair of members is compared in the methods that have both. The methods disagree on it if two put it in opposite orders, each by more than any stated margin, and it's otherwise too close to tell if one is within that margin. Signs are counted likewise. A percentage is null where the mean size is within the margin. Agreement between methods doesn't show that they're right.", "quantities": [{"quantity": "the specific resistance at 300 K, in fΩ m²", "methods_and_checks": [{"for": ["Co (hcp)"], "about": "A resistance is from the Landauer transmission, and leaves out the perfect crystals' ballistic one. In a magnet each spin's resistance is found alone, and the two are combined in parallel. This method missed its lab check. Aluminium's coherent twin resisted 9 times as much as in its one measurement, in each of two programs. Stacking faults in Al and Au differed from uncertain measurements by a factor of 1.5 on average. These energies haven't been compared with measurements."}, {"for": ["Ru (hcp)"], "about": "Plane-wave DFT, of a sharp fault that r²SCAN relaxed. A resistance is from the Landauer transmission, and leaves out the perfect crystals' ballistic one. This method missed its lab check. Aluminium's coherent twin resisted 9 times as much as in its one measurement, in each of two programs. Stacking faults in Al and Au differed from uncertain measurements by a factor of 1.5 on average. These energies haven't been compared with measurements."}], "members": [{"member": "Co (hcp)"}, {"member": "Ru (hcp)", "r²SCAN": 0.233, "PBEsol": 0.234, "LAK": 0.235}]}, {"quantity": "the energy, in J/m²", "methods_and_checks": [{"for": ["Co (hcp)"], "about": "A resistance is from the Landauer transmission, and leaves out the perfect crystals' ballistic one. In a magnet each spin's resistance is found alone, and the two are combined in parallel. This method missed its lab check. Aluminium's coherent twin resisted 9 times as much as in its one measurement, in each of two programs. Stacking faults in Al and Au differed from uncertain measurements by a factor of 1.5 on average. These energies haven't been compared with measurements."}, {"for": ["Ru (hcp)"], "about": "Plane-wave DFT, of a sharp fault that r²SCAN relaxed. A resistance is from the Landauer transmission, and leaves out the perfect crystals' ballistic one. This method missed its lab check. Aluminium's coherent twin resisted 9 times as much as in its one measurement, in each of two programs. Stacking faults in Al and Au differed from uncertain measurements by a factor of 1.5 on average. These energies haven't been compared with measurements."}], "members": [{"member": "Co (hcp)"}, {"member": "Ru (hcp)", "r²SCAN": 0.675, "PBEsol": 0.664, "RPBE": 0.593}]}]}